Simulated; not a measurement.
{"material": "amorphous Al₂₉Ta₂₇Hf₂₅Si₁₉ oxide", "nominal_atomic_percent": {"Al": 9.7, "Hf": 8.36, "O": 66.56, "Si": 6.35, "Ta": 9.03}, "how_its_cells_were_made": "The learned potential PET-MAD-S 1.6 cooled 6 melts of about 98 atoms (starting temperature 4100 to 4500 K) at 90 to 99 K/ps, with its pressure corrected to DFT's, to 45% of their starting temperature, and then to 300 K in a few ps. VASP, in r²SCAN+rVV10 without spin, then relaxed each glass's atoms and volume at 0 K. Springs kept the hot anions from pairing. So fast a quench leaves more disorder than a real glass has, and the composition may really crystallise or unmix.", "cell": "Number 6 of 6. One cell's values scatter about the glass's.", "atoms_in_the_cell": {"Al": 9, "Hf": 8, "O": 64, "Si": 6, "Ta": 9}, "structure": {"method": "A learned potential's quench, last relaxed in r²SCAN+rVV10 by our DFT code.", "cubic_cell_side_angstrom": 10.67, "positions_angstrom": {"Al": [[6.44, 10.1, 4.41], [3.75, 7.28, 5.54], [1.1, 2.53, 0.62], [2.15, 10.5, 2.4], [10.27, 0.13, 0.6], [10.26, 2.88, 3.31], [2.13, 0.26, 10.16], [7.62, 3.55, 8.03], [7.62, 6.65, 9.07]], "Hf": [[4.91, 6.04, 0.25], [2.19, 2.26, 7.85], [9.71, 9.11, 3.66], [7.64, 0.6, 9.09], [5.51, 5.39, 3.96], [9.03, 3.65, 0.05], [0.41, 7.87, 9.67], [5.11, 9.63, 10.53]], "O": [[6.76, 9.47, 1.13], [5.28, 4.02, 10.62], [4.66, 5.96, 8.85], [9.98, 1.93, 0.61], [3.78, 8.73, 9.35], [5.12, 9.56, 3.41], [7.43, 2.82, 1.03], [2.49, 2.0, 5.71], [3.17, 4.04, 7.56], [6.18, 9.65, 8.64], [6.75, 7.18, 10.53], [2.68, 8.88, 2.62], [2.03, 7.37, 5.41], [3.63, 0.17, 0.48], [0.52, 3.36, 7.61], [6.15, 1.23, 4.26], [0.09, 2.26, 4.9], [9.72, 4.41, 4.1], [7.21, 6.36, 4.43], [8.8, 10.21, 10.36], [6.89, 7.33, 7.63], [4.62, 8.0, 1.22], [10.31, 9.89, 5.53], [2.93, 2.83, 0.7], [8.54, 3.87, 6.59], [1.48, 5.82, 3.3], [10.13, 7.1, 4.24], [7.99, 4.92, 9.17], [8.02, 9.87, 3.81], [0.45, 9.04, 7.83], [8.81, 10.48, 7.67], [4.34, 7.18, 3.88], [0.7, 10.42, 3.48], [7.15, 4.06, 3.59], [1.43, 1.82, 9.64], [0.41, 4.23, 0.02], [4.22, 2.1, 8.86], [5.57, 5.58, 2.09], [1.9, 7.28, 8.57], [4.35, 3.71, 4.28], [4.74, 1.64, 6.31], [2.63, 0.05, 8.42], [6.0, 0.89, 10.36], [2.44, 9.86, 5.97], [5.73, 3.96, 7.52], [6.76, 1.88, 7.74], [4.37, 8.31, 6.88], [2.99, 5.63, 0.81], [2.89, 0.88, 3.61], [9.81, 9.44, 1.67], [8.55, 2.45, 9.15], [0.88, 3.39, 2.27], [0.84, 9.68, 10.29], [0.59, 0.86, 7.02], [0.52, 6.86, 0.76], [1.29, 0.72, 1.19], [8.49, 7.52, 2.34], [6.44, 9.47, 6.01], [8.91, 5.0, 1.64], [5.13, 2.11, 2.24], [8.85, 1.86, 3.09], [9.05, 7.58, 9.68], [0.56, 5.4, 5.9], [4.52, 5.8, 6.08]], "Si": [[5.24, 2.35, 7.63], [6.05, 8.66, 7.31], [4.21, 8.42, 2.75], [4.42, 5.05, 7.57], [0.93, 6.43, 4.71], [10.26, 10.22, 7.13]], "Ta": [[8.62, 5.8, 3.33], [8.21, 8.51, 0.72], [4.25, 1.92, 4.48], [1.37, 0.48, 5.19], [2.65, 8.92, 7.83], [4.65, 2.34, 0.35], [1.32, 5.32, 1.42], [10.31, 3.76, 6.08], [7.09, 2.39, 2.79]]}}, "density": {"method": "The volume that VASP's r²SCAN+rVV10 gave after the learned potential's quench.", "known_error": "It was 4% from the measured density (root mean square) in 45 oxide glasses and dense films.", "g_per_cm3": 6.14}, "thermal_conductivity": {"method": "Calculated by the harmonic theory of Allen and Feldman, in r²SCAN+rVV10 without spin, by our plane-wave PAW DFT code. That relaxed the cell's atoms again at its volume, to 0.003 eV/Å, and found its force constants by perturbation theory, at 500 eV and Γ. They were interpolated to 4×4×4 wavevectors, with the long-ranged forces of the Born charges. A mode's diffusivity sums its couplings to the others by the heat flux, and we gave that sum's delta function a Gaussian's standard deviation of 1.3 meV, which is four spacings of the lower half of the modes. The modes have Bose–Einstein statistics, and the structure is frozen at every temperature. Anharmonicity, the long free paths of sound waves, any electrons' heat and a film's interfaces are left out.", "known_error": "It usually reads low, and it failed its check on films. For about 55 bulk oxide glasses at room temperature, it gave a median 0.8 of the measured value, and 0.65 to 1.1 for eight in ten. About a quarter of those were measured as diffusivities, which we multiplied by our own heat capacities. For 19 oxide and nitride films the median was 0.8 too, but that range was 0.5 to 1.6, and it predicted the changes between one laboratory's films no better than assuming none. In–Zn and In–Ga–Zn oxides read 0.45 to 0.75, and no oxide of Hf or Zr could be checked. Other temperatures are nearly unchecked, and the cold values can be much lower still, as Si₃N₄'s was at 100 K.", "cautions": ["Some of these results are doubtful; see the notes after them."], "at_300_k_w_per_m_k": 0.739, "along_x_y_and_z_at_300_k_w_per_m_k": [0.784, 0.699, 0.733], "by_temperature_w_per_m_k": {"100 K": 0.362, "150 K": 0.5, "200 K": 0.603, "250 K": 0.68, "300 K": 0.739, "400 K": 0.817, "500 K": 0.864, "600 K": 0.894}, "notes_on_the_results": {"cautions": ["In this cell, some interpolated modes away from Γ are imaginary, and are left out."]}}, "dielectric_response": {"method": "Perturbation theory in r²SCAN+rVV10 by our DFT code, on a shifted 2×2×2 mesh, with the ions' part from the harmonic modes at Γ. One soft mode can dominate that part in a cell.", "known_error": "These weren't themselves checked against measurements. In 356 oxide cells both constants were a median 2% above those of a method in VASP, whose static constant erred by about 25% against measured oxides. That one was 1.6 to 1.8 times too high for five of nine films with much La or Zr, and only 0.4 to 0.6 of the four highest measured constants, those of Nb₂O₅, SrTa₂O₆, LaLuO₃ and a bismuth borate.", "electronic_dielectric_constant": 3.51, "static_dielectric_constant": 11.9, "mean_born_charges_e": {"Al": 3.01, "Hf": 4.97, "O": -2.11, "Si": 3.53, "Ta": 5.26}}, "run_times": ["r²SCAN+rVV10 relaxation, perturbation theory with a field and Allen–Feldman sums in our DFT code (96 atoms): 554 s on 16 vCPUs (AMD EPYC)."]}